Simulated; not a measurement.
{"formula": "ScHfZr4", "space_group": "Immm", "property": "electric field gradients and quadrupole couplings", "method": {"name": "r²SCAN", "program": "dft", "known_error": "In our tests on 74 crystals, 83 quadrupole couplings of various elements lay typically 10% from the measured ones, and within 25% four times in five, though small ones can be far off."}, "notes": ["The gradients are for atoms at rest. Vzz is the tensor's principal value of largest size. A coupling is the size of eQVzz/h, for the isotope's tabulated quadrupole moment Q (Stone, IAEA, INDC(NDS)-0833, 2021).", "Spin–orbit coupling is left out, which can move the gradients at and beside Hf. In our tests it moved some heavy elements' by next to nothing, and Bi's in Bi₂Se₃ by over half."], "caution": "Some of these results are doubtful; see the notes after them.", "structure": {"cell": {"a": 4.997, "b": 6.308, "c": 8.651}, "sites": [["Sc", "2a", 0, 0, 0], ["Hf", "2d", 0.5, 0, 0.5], ["Zr", "8l", 0, 0.2494, 0.3336]], "relaxed_in": "r²SCAN", "starting_structure": "a calculated one from the Open Quantum Materials Database"}, "values": {"sites": {"Sc": {"Vzz_1e21_V_per_m2": -1.01, "asymmetry": 0.13, "Vzz_axis": "along b (towards a neighbouring Hf)", "isotope": "45Sc", "quadrupole_coupling_size_MHz": 5.36, "highest_NQR_line_MHz": 1.15}, "Hf": {"Vzz_1e21_V_per_m2": -0.82, "asymmetry": 0.72, "isotope": "177Hf", "quadrupole_coupling_size_MHz": 66.6, "highest_NQR_line_MHz": 13.5}, "Zr": {"Vzz_1e21_V_per_m2": -7.97, "asymmetry": 0.03, "isotope": "91Zr", "quadrupole_coupling_size_MHz": 33.9, "highest_NQR_line_MHz": 10.2}}}, "ground_state": {"method": "r²SCAN", "program": "dft", "energy_above_hull_meV_per_atom": 0, "magnetic_order": "none"}, "notes_on_the_results": {"notes": ["At Hf and Zr, a coarser mesh of k-points may change the gradient by up to a quarter, or by 0.04 × 10²¹ V/m² where it is small."]}, "run_times": {"this_property": ["r²SCAN single point with electric field gradients, 2 runs (6 atoms): 11 s (1,440 k-points) and 21 s (3,200 k-points) on 16 vCPUs (AMD EPYC)."]}}